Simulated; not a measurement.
{"formula": "Rb2(AsF6)Br", "space_group": "C2/m", "property": "Bader charges", "method": {"name": "r²SCAN, with Bader's analysis of the density", "program": "our DFT code", "known_error": "In our tests on over 100 crystals, our DFT code's and VASP's mean charges of an element differed by 0.01 e in the median, and by about 0.3 e at most, in perchlorates, where our DFT code's match a calculation with all the electrons."}, "notes": ["A Bader charge is not an oxidation state: in a salt it's usually smaller, and in an alloy it also counts how the atoms share the space.", "Our own script averages the atoms' charges, and gives any maximum of the density on a bond between two like atoms of a non-metal or metalloid to those atoms.", "The remaining notes are on the crystal's structure and ground state.", "The gap of a halide in r²SCAN is typically 25 to 35% too narrow, by our tests."], "values": {"mean_charges_e": {"Rb": 0.91, "As": 3.26, "Br": -0.83, "F": -0.71}, "mean_basin_volumes_Å3": {"Rb": 28.7, "As": 5.0, "Br": 50.4, "F": 15.5}}, "structure": {"cell": {"a": 9.827, "b": 5.293, "c": 8.491, "beta": 109.56}, "sites": [["Rb", "4i", 0.2359, 0, 0.7134], ["As", "2a", 0, 0, 0], ["Br", "2d", 0, 0.5, 0.5], ["F", "4i", 0.1221, 0, 0.2046], ["F", "8j", 0.1005, 0.2321, 0.9454]], "relaxed_in": "r²SCAN", "starting_structure": "a calculated one from the Alexandria database"}, "ground_state": {"method": "r²SCAN", "program": "our DFT code", "energy_above_hull_meV_per_atom": 24, "magnetic_order": "none"}, "run_times": {"this_property": ["Our DFT code, r²SCAN single point with Bader charges (10 atoms, 192 k-points): 33 s on 4 vCPUs (Intel Xeon)."]}}